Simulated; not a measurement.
{"material": "amorphous Hf₀.₈Mg₀.₂O₁.₃₁N₀.₃₃ on GaN", "family": "amorphous insulators on GaN and silicon carbide", "design": {"channel": "GaN", "host": "Hf", "guest": "Mg", "share": 0.2, "nitrogen": 0.2}, "what": "one periodic stack of amorphous Hf₀.₈Mg₀.₂O₁.₃₁N₀.₃₃ and GaN(0001), with two interfaces", "formula": "Ga120Hf35Mg9H18N136O64", "method": "Quenched from the melt with the learned potential PET-MAD, and partly relaxed in r²SCAN with the channel's inner planes held. The barriers use this stack's line-up, HSE06 edges for the channel, and dielectric-dependent PBE0 edges for the vibrating glass. The channel is two mirrored halves, whose backs are capped with hydrogen and face each other across a gap.", "check_against_measurements": {"summary": "Barriers for holes were compared with 18 photoemission values from three groups, mostly of simple oxides on GaN. A change of insulator within one group's values was 0.63 eV off, against 1.03 eV for predicting no change, but among the metal oxides alone it was hardly better than predicting no change. Barriers for electrons failed the same check (1.6 eV off, no better than no change), and oxynitrides, the interface's own dipole and the other properties are unchecked.", "properties": {"barrier for holes": {"bar": "missed, with an error in a change of 0.63 eV, where 0.5 was allowed and predicting no change gives 1.03", "least_change_taken_as_resolved": "0.65 eV"}}, "failed": {"barrier for electrons": "an error in a change of 1.63 eV, against a bar of 0.50 and 1.60 for predicting no change"}}, "known_limit": "Against 12 measured cases on GaN and SiC, ten of this method's conduction edges were within about 0.8 eV, as often high as low. MgO's was about 3 eV too low, and that of an oxide of Al and Ti 1.5 eV too high. So a change in the barrier for electrons between insulators was no better than predicting none.", "caveats": ["By our own rule, a cell is partly crystallised if its cations' strongest Bragg peak is over half a perfect crystal's. Glassy ones have 0.15 to 0.4 of it, and some lie between.", "The hybrid's gaps of these glasses can miss those of real films by about 2 eV either way. Silica's is 9.9 eV against a measured 8.9 (Afanas'ev and Stesmans, 2000), and MgO's barriers on GaN are 2.3 eV for holes and 0.1 for electrons, against a measured 1.2 and 2.8 (Supardan and colleagues, 2019)."], "against_photoemission": "This very pair wasn't compared. In the check's HfO₂ on GaN, the barrier for holes is 0.31 eV above the median of 2 series of measurements (whose values span 1.3 eV). Nitrogen moves the valence edge, and this design may miss by another amount.", "quench_ps": 13.8, "partly_crystallised": false, "strongest_bragg_peak_of_the_cations": 0.309, "barriers_ev": {"electrons": 1.598, "holes": 0.071}, "r2scan_gap_at_one_k_point_ev": 1.758, "largest_force_left_ev_angstrom": 0.098, "structure_from_learned_potential": {"lattice_angstrom": [[9.567, 5.524, 0.0], [-9.567, 5.524, 0.0], [0.0, 0.0, 46.138]], "sites_fractional": [["Ga", 0.9962, 0.5036, 0.6065], ["Ga", 0.1658, 0.8381, 0.608], ["Ga", 0.9991, 0.0072, 0.6068], ["Ga", 0.1654, 0.3391, 0.6071], ["Ga", 0.3355, 0.6749, 0.6098], ["Ga", 0.3297, 0.1684, 0.6088], ["Ga", 0.5007, 0.5074, 0.609], ["Ga", 0.6668, 0.8361, 0.6052], ["Ga", 0.5, 0.0008, 0.6066], ["Ga", 0.6622, 0.3329, 0.6081], ["Ga", 0.8326, 0.6709, 0.6061], ["Ga", 0.8305, 0.1673, 0.6078], ["N", 0.1649, 0.6708, 0.5944], ["N", 0.3332, 0.0038, 0.5944], ["N", 0.1673, 0.1731, 0.5939], ["N", 0.3341, 0.5062, 0.5952], ["N", 0.4991, 0.8344, 0.593], ["N", 0.4971, 0.3373, 0.5952], ["N", 0.665, 0.6679, 0.5932], ["N", 0.8332, 0.0039, 0.593], ["N", 0.6658, 0.1696, 0.5942], ["N", 0.8287, 0.5004, 0.594], ["N", 0.0004, 0.8393, 0.5943], ["N", 0.9959, 0.3357, 0.594], ["Ga", 0.1671, 0.6675, 0.552], ["Ga", 0.3333, 0.0007, 0.5519], ["Ga", 0.1674, 0.1677, 0.5516], ["Ga", 0.334, 0.5014, 0.5523], ["Ga", 0.4992, 0.8329, 0.5513], ["Ga", 0.4995, 0.334, 0.5523], ["Ga", 0.6659, 0.6661, 0.5512], ["Ga", 0.8336, 0.0007, 0.5511], ["Ga", 0.6668, 0.1671, 0.5517], ["Ga", 0.8325, 0.4995, 0.5515], ["Ga", 0.0005, 0.8343, 0.5516], ["Ga", 0.9993, 0.3333, 0.5516], ["N", 0.0, 0.5, 0.538], ["N", 0.1667, 0.8333, 0.538], ["N", 0.0, 0.0, 0.538], ["N", 0.1667, 0.3333, 0.538], ["N", 0.3333, 0.6667, 0.538], ["N", 0.3333, 0.1667, 0.538], ["N", 0.5, 0.5, 0.538], ["N", 0.6667, 0.8333, 0.538], ["N", 0.5, 0.0, 0.538], ["N", 0.6667, 0.3333, 0.538], ["N", 0.8333, 0.6667, 0.538], ["N", 0.8333, 0.1667, 0.538], ["Ga", 0.0, 0.5, 0.4955], ["Ga", 0.1667, 0.8333, 0.4955], ["Ga", 0.0, 0.0, 0.4955], ["Ga", 0.1667, 0.3333, 0.4955], ["Ga", 0.3333, 0.6667, 0.4955], ["Ga", 0.3333, 0.1667, 0.4955], ["Ga", 0.5, 0.5, 0.4955], ["Ga", 0.6667, 0.8333, 0.4955], ["Ga", 0.5, 0.0, 0.4955], ["Ga", 0.6667, 0.3333, 0.4955], ["Ga", 0.8333, 0.6667, 0.4955], ["Ga", 0.8333, 0.1667, 0.4955], ["N", 0.1667, 0.6667, 0.4817], ["N", 0.3333, 1.0, 0.4817], ["N", 0.1667, 0.1667, 0.4817], ["N", 0.3333, 0.5, 0.4817], ["N", 0.5, 0.8333, 0.4817], ["N", 0.5, 0.3333, 0.4817], ["N", 0.6667, 0.6667, 0.4817], ["N", 0.8333, 1.0, 0.4817], ["N", 0.6667, 0.1667, 0.4817], ["N", 0.8333, 0.5, 0.4817], ["N", 0.0, 0.8333, 0.4817], ["N", 1.0, 0.3333, 0.4817], ["Ga", 0.1667, 0.6667, 0.4392], ["Ga", 0.3333, 1.0, 0.4392], ["Ga", 0.1667, 0.1667, 0.4392], ["Ga", 0.3333, 0.5, 0.4392], ["Ga", 0.5, 0.8333, 0.4392], ["Ga", 0.5, 0.3333, 0.4392], ["Ga", 0.6667, 0.6667, 0.4392], ["Ga", 0.8333, 1.0, 0.4392], ["Ga", 0.6667, 0.1667, 0.4392], ["Ga", 0.8333, 0.5, 0.4392], ["Ga", 0.0, 0.8333, 0.4392], ["Ga", 1.0, 0.3333, 0.4392], ["N", 0.0, 0.5, 0.4254], ["N", 0.1667, 0.8333, 0.4254], ["N", 0.0, 0.0, 0.4254], ["N", 0.1667, 0.3333, 0.4254], ["N", 0.3333, 0.6667, 0.4254], ["N", 0.3333, 0.1667, 0.4254], ["N", 0.5, 0.5, 0.4254], ["N", 0.6667, 0.8333, 0.4254], ["N", 0.5, 0.0, 0.4254], ["N", 0.6667, 0.3333, 0.4254], ["N", 0.8333, 0.6667, 0.4254], ["N", 0.8333, 0.1667, 0.4254], ["Ga", 0.0, 0.5, 0.383], ["Ga", 0.1667, 0.8333, 0.383], ["Ga", 0.0, 0.0, 0.383], ["Ga", 0.1667, 0.3333, 0.383], ["Ga", 0.3333, 0.6667, 0.383], ["Ga", 0.3333, 0.1667, 0.383], ["Ga", 0.5, 0.5, 0.383], ["Ga", 0.6667, 0.8333, 0.383], ["Ga", 0.5, 0.0, 0.383], ["Ga", 0.6667, 0.3333, 0.383], ["Ga", 0.8333, 0.6667, 0.383], ["Ga", 0.8333, 0.1667, 0.383], ["N", 0.1667, 0.6667, 0.3691], ["N", 0.3333, 1.0, 0.3691], ["N", 0.1667, 0.1667, 0.3691], ["N", 0.3333, 0.5, 0.3691], ["N", 0.5, 0.8333, 0.3691], ["N", 0.5, 0.3333, 0.3691], ["N", 0.6667, 0.6667, 0.3691], ["N", 0.8333, 1.0, 0.3691], ["N", 0.6667, 0.1667, 0.3691], ["N", 0.8333, 0.5, 0.3691], ["N", 0.0, 0.8333, 0.3691], ["N", 1.0, 0.3333, 0.3691], ["H", 0.3333, 1.0, 0.347], ["H", 0.1667, 0.1667, 0.347], ["H", 0.3333, 0.5, 0.347], ["H", 0.5, 0.8333, 0.347], ["H", 0.6667, 0.6667, 0.347], ["H", 0.6667, 0.1667, 0.347], ["H", 0.8333, 0.5, 0.347], ["H", 0.0, 0.8333, 0.347], ["H", 1.0, 0.3333, 0.347], ["Ga", 0.9964, 0.4944, 0.0033], ["Ga", 0.1649, 0.8262, 0.9968], ["Ga", 0.0058, 0.0012, 0.9993], ["Ga", 0.1702, 0.3331, 0.9979], ["Ga", 0.3351, 0.6624, 0.0024], ["Ga", 0.3355, 0.1701, 0.9966], ["Ga", 0.5022, 0.4976, 0.005], ["Ga", 0.6658, 0.8322, 0.002], ["Ga", 0.4963, 0.9971, 0.997], ["Ga", 0.6677, 0.3312, 0.0013], ["Ga", 0.8321, 0.6667, 0.002], ["Ga", 0.8327, 0.1652, 0.0012], ["N", 0.1657, 0.6637, 0.0137], ["N", 0.3289, 0.998, 0.0113], ["N", 0.1707, 0.1686, 0.0126], ["N", 0.3311, 0.4942, 0.0152], ["N", 0.4991, 0.835, 0.0141], ["N", 0.4992, 0.3263, 0.0148], ["N", 0.6687, 0.6685, 0.016], ["N", 0.837, 0.0002, 0.0136], ["N", 0.6646, 0.1619, 0.0137], ["N", 0.8315, 0.4979, 0.0152], ["N", 0.0044, 0.8344, 0.0131], ["N", 0.0023, 0.3295, 0.0137], ["Ga", 0.1668, 0.6676, 0.0564], ["Ga", 0.3327, 1.0, 0.0547], ["Ga", 0.1681, 0.1674, 0.0554], ["Ga", 0.3319, 0.4985, 0.0571], ["Ga", 0.5002, 0.8347, 0.0564], ["Ga", 0.4992, 0.3307, 0.0568], ["Ga", 0.6676, 0.6676, 0.0575], ["Ga", 0.8345, 0.0002, 0.0563], ["Ga", 0.6658, 0.1653, 0.0561], ["Ga", 0.8324, 0.4995, 0.0572], ["Ga", 0.0018, 0.8343, 0.0558], ["Ga", 0.001, 0.3323, 0.0565], ["N", 0.0, 0.5, 0.0702], ["N", 0.1667, 0.8333, 0.0702], ["N", 0.0, 0.0, 0.0702], ["N", 0.1667, 0.3333, 0.0702], ["N", 0.3333, 0.6667, 0.0702], ["N", 0.3333, 0.1667, 0.0702], ["N", 0.5, 0.5, 0.0702], ["N", 0.6667, 0.8333, 0.0702], ["N", 0.5, 0.0, 0.0702], ["N", 0.6667, 0.3333, 0.0702], ["N", 0.8333, 0.6667, 0.0702], ["N", 0.8333, 0.1667, 0.0702], ["Ga", 0.0, 0.5, 0.1126], ["Ga", 0.1667, 0.8333, 0.1126], ["Ga", 0.0, 0.0, 0.1126], ["Ga", 0.1667, 0.3333, 0.1126], ["Ga", 0.3333, 0.6667, 0.1126], ["Ga", 0.3333, 0.1667, 0.1126], ["Ga", 0.5, 0.5, 0.1126], ["Ga", 0.6667, 0.8333, 0.1126], ["Ga", 0.5, 0.0, 0.1126], ["Ga", 0.6667, 0.3333, 0.1126], ["Ga", 0.8333, 0.6667, 0.1126], ["Ga", 0.8333, 0.1667, 0.1126], ["N", 0.1667, 0.6667, 0.1265], ["N", 0.3333, 1.0, 0.1265], ["N", 0.1667, 0.1667, 0.1265], ["N", 0.3333, 0.5, 0.1265], ["N", 0.5, 0.8333, 0.1265], ["N", 0.5, 0.3333, 0.1265], ["N", 0.6667, 0.6667, 0.1265], ["N", 0.8333, 1.0, 0.1265], ["N", 0.6667, 0.1667, 0.1265], ["N", 0.8333, 0.5, 0.1265], ["N", 0.0, 0.8333, 0.1265], ["N", 1.0, 0.3333, 0.1265], ["Ga", 0.1667, 0.6667, 0.1689], ["Ga", 0.3333, 1.0, 0.1689], ["Ga", 0.1667, 0.1667, 0.1689], ["Ga", 0.3333, 0.5, 0.1689], ["Ga", 0.5, 0.8333, 0.1689], ["Ga", 0.5, 0.3333, 0.1689], ["Ga", 0.6667, 0.6667, 0.1689], ["Ga", 0.8333, 1.0, 0.1689], ["Ga", 0.6667, 0.1667, 0.1689], ["Ga", 0.8333, 0.5, 0.1689], ["Ga", 0.0, 0.8333, 0.1689], ["Ga", 1.0, 0.3333, 0.1689], ["N", 0.0, 0.5, 0.1827], ["N", 0.1667, 0.8333, 0.1827], ["N", 0.0, 0.0, 0.1827], ["N", 0.1667, 0.3333, 0.1827], ["N", 0.3333, 0.6667, 0.1827], ["N", 0.3333, 0.1667, 0.1827], ["N", 0.5, 0.5, 0.1827], ["N", 0.6667, 0.8333, 0.1827], ["N", 0.5, 0.0, 0.1827], ["N", 0.6667, 0.3333, 0.1827], ["N", 0.8333, 0.6667, 0.1827], ["N", 0.8333, 0.1667, 0.1827], ["Ga", 0.0, 0.5, 0.2252], ["Ga", 0.1667, 0.8333, 0.2252], ["Ga", 0.0, 0.0, 0.2252], ["Ga", 0.1667, 0.3333, 0.2252], ["Ga", 0.3333, 0.6667, 0.2252], ["Ga", 0.3333, 0.1667, 0.2252], ["Ga", 0.5, 0.5, 0.2252], ["Ga", 0.6667, 0.8333, 0.2252], ["Ga", 0.5, 0.0, 0.2252], ["Ga", 0.6667, 0.3333, 0.2252], ["Ga", 0.8333, 0.6667, 0.2252], ["Ga", 0.8333, 0.1667, 0.2252], ["N", 0.1667, 0.6667, 0.239], ["N", 0.3333, 1.0, 0.239], ["N", 0.1667, 0.1667, 0.239], ["N", 0.3333, 0.5, 0.239], ["N", 0.5, 0.8333, 0.239], ["N", 0.5, 0.3333, 0.239], ["N", 0.6667, 0.6667, 0.239], ["N", 0.8333, 1.0, 0.239], ["N", 0.6667, 0.1667, 0.239], ["N", 0.8333, 0.5, 0.239], ["N", 0.0, 0.8333, 0.239], ["N", 1.0, 0.3333, 0.239], ["H", 0.3333, 1.0, 0.2611], ["H", 0.1667, 0.1667, 0.2611], ["H", 0.3333, 0.5, 0.2611], ["H", 0.5, 0.8333, 0.2611], ["H", 0.6667, 0.6667, 0.2611], ["H", 0.6667, 0.1667, 0.2611], ["H", 0.8333, 0.5, 0.2611], ["H", 0.0, 0.8333, 0.2611], ["H", 1.0, 0.3333, 0.2611], ["Hf", 0.4352, 0.506, 0.8709], ["O", 0.9028, 0.8416, 0.692], ["O", 0.6671, 0.3239, 0.9606], ["O", 0.3969, 0.4113, 0.8308], ["O", 0.6538, 0.3342, 0.649], ["Hf", 0.1225, 0.5411, 0.864], ["O", 0.571, 0.2406, 0.9079], ["Hf", 0.5227, 0.8484, 0.8776], ["O", 0.6922, 0.9615, 0.7505], ["N", 0.485, 0.0066, 0.9557], ["Hf", 0.6072, 0.79, 0.779], ["Hf", 0.8073, 0.8611, 0.8372], ["O", 0.187, 0.6804, 0.6994], ["O", 0.6107, 0.7101, 0.865], ["Mg", 0.6185, 0.4916, 0.8176], ["O", 0.9844, 0.5093, 0.6478], ["Hf", 0.2707, 0.6973, 0.793], ["N", 0.3211, 0.6887, 0.6501], ["O", 0.8383, 0.5494, 0.8069], ["O", 0.8241, 0.5062, 0.754], ["N", 0.713, 0.7273, 0.75], ["O", 0.351, 0.6424, 0.9634], ["O", 0.8288, 0.6673, 0.646], ["O", 0.6776, 0.8326, 0.6451], ["N", 0.254, 0.8711, 0.7758], ["O", 0.7288, 0.2138, 0.8548], ["O", 0.6884, 0.5144, 0.6952], ["Hf", 0.8225, 0.9085, 0.7279], ["Hf", 0.1802, 0.1886, 0.9246], ["Hf", 0.9682, 0.6205, 0.9395], ["Mg", 0.2484, 0.2156, 0.7293], ["O", 0.9273, 0.5054, 0.8616], ["N", 0.5362, 0.5151, 0.9096], ["Hf", 0.7372, 0.6562, 0.8912], ["O", 0.5068, 0.9824, 0.6463], ["O", 0.3314, 0.1759, 0.6491], ["Hf", 0.6447, 0.0515, 0.8224], ["O", 0.0136, 0.0241, 0.9588], ["O", 0.1773, 0.8686, 0.6489], ["Hf", 0.8595, 0.1458, 0.8759], ["O", 0.0556, 0.3343, 0.8603], ["Hf", 0.658, 0.9719, 0.6726], ["N", 0.4417, 0.2732, 0.7107], ["Hf", 0.0143, 0.3509, 0.9326], ["O", 0.2835, 0.1698, 0.7693], ["Hf", 0.7397, 0.3716, 0.8777], ["O", 0.6887, 0.6971, 0.8071], ["O", 0.4705, 0.7353, 0.9137], ["Mg", 0.5267, 0.6501, 0.944], ["Hf", 0.9403, 0.1515, 0.7837], ["O", 0.6879, 0.0162, 0.9084], ["Hf", 0.3318, 0.3798, 0.7841], ["O", 0.5212, 0.5193, 0.651], ["Hf", 0.8429, 0.6928, 0.7749], ["Mg", 0.4459, 0.0908, 0.7202], ["O", 0.3416, 0.6285, 0.8628], ["Hf", 0.177, 0.9939, 0.7916], ["O", 0.2391, 0.0597, 0.833], ["O", 0.8293, 0.1667, 0.9593], ["O", 0.8554, 0.6641, 0.9631], ["O", 0.8288, 0.8394, 0.913], ["Hf", 0.6177, 0.3978, 0.7372], ["O", 0.2701, 0.3155, 0.8872], ["N", 0.1226, 0.5493, 0.9115], ["O", 0.9393, 0.2968, 0.7551], ["Hf", 0.3077, 0.9943, 0.9358], ["Hf", 0.1489, 0.529, 0.6685], ["O", 0.973, 0.8567, 0.8028], ["Hf", 0.9296, 0.4488, 0.7843], ["O", 0.1416, 0.354, 0.6469], ["O", 0.8413, 0.2973, 0.9073], ["O", 0.9755, 0.4711, 0.9625], ["O", 0.1168, 0.1309, 0.6973], ["O", 0.0173, 0.0396, 0.6467], ["Hf", 0.1508, 0.7691, 0.7384], ["N", 0.8891, 0.7673, 0.8618], ["O", 0.6747, 0.832, 0.9621], ["Hf", 0.2807, 0.9536, 0.8652], ["O", 0.9808, 0.0518, 0.753], ["Hf", 0.2936, 0.7132, 0.9307], ["O", 0.397, 0.6134, 0.7833], ["O", 0.9983, 0.8019, 0.7461], ["N", 0.9724, 0.0571, 0.8542], ["O", 0.8234, 0.1405, 0.6482], ["Mg", 0.8175, 0.5014, 0.6643], ["Hf", 0.657, 0.1558, 0.9354], ["Mg", 0.754, 0.1527, 0.7357], ["O", 0.1643, 0.7608, 0.8532], ["O", 0.0642, 0.3709, 0.6979], ["N", 0.9861, 0.1578, 0.9122], ["O", 0.2408, 0.9421, 0.7056], ["Hf", 0.1559, 0.2248, 0.8461], ["O", 0.5254, 0.5001, 0.9663], ["Hf", 0.8333, 0.9836, 0.9392], ["O", 0.1608, 0.329, 0.9561], ["Mg", 0.9656, 0.6726, 0.8384], ["O", 0.806, 0.2301, 0.8004], ["N", 0.13, 0.2524, 0.8034], ["Mg", 0.996, 0.9399, 0.8865], ["Hf", 0.3305, 0.8542, 0.6727], ["O", 0.4957, 0.8729, 0.8003], ["O", 0.8254, 0.0872, 0.7012], ["O", 0.6494, 0.8121, 0.6975], ["Hf", 0.0965, 0.9625, 0.6765], ["O", 0.5392, 0.4232, 0.7759], ["N", 0.1978, 0.0265, 0.9008], ["Hf", 0.5313, 0.3681, 0.9381], ["O", 0.5021, 0.9653, 0.6996], ["O", 0.2601, 0.3839, 0.7455], ["Hf", 0.4909, 0.3345, 0.6693], ["O", 0.7759, 0.9707, 0.8017], ["Mg", 0.1201, 0.4317, 0.7374], ["Hf", 0.0022, 0.1943, 0.6738], ["O", 0.1028, 0.5539, 0.8163], ["N", 0.7021, 0.9652, 0.8538], ["O", 0.3551, 0.889, 0.9022], ["N", 0.3395, 0.1901, 0.953], ["N", 0.1217, 0.5913, 0.7603], ["O", 0.6419, 0.4685, 0.8597], ["N", 0.168, 0.7984, 0.9529], ["Hf", 0.6982, 0.6909, 0.673], ["O", 0.8123, 0.5373, 0.9099], ["O", 0.4653, 0.9756, 0.8514], ["O", 0.6288, 0.2251, 0.7386]]}, "structure_after_r2scan": {"lattice_angstrom": [[9.567, 5.524, 0.0], [-9.567, 5.524, 0.0], [0.0, 0.0, 46.138]], "sites_fractional": [["Ga", 0.9965, 0.5017, 0.6068], ["Ga", 0.1659, 0.8366, 0.6081], ["Ga", 0.9993, 0.0052, 0.6072], ["Ga", 0.1656, 0.337, 0.6074], ["Ga", 0.3356, 0.6726, 0.6102], ["Ga", 0.3301, 0.167, 0.6088], ["Ga", 0.5007, 0.5052, 0.6092], ["Ga", 0.6671, 0.8342, 0.6055], ["Ga", 0.4999, 0.9987, 0.607], ["Ga", 0.6624, 0.331, 0.6083], ["Ga", 0.8328, 0.669, 0.6065], ["Ga", 0.8306, 0.1651, 0.6083], ["N", 0.1648, 0.6692, 0.5945], ["N", 0.3335, 0.0023, 0.5944], ["N", 0.1672, 0.1712, 0.5939], ["N", 0.3343, 0.5041, 0.5952], ["N", 0.4996, 0.8329, 0.5931], ["N", 0.4979, 0.3359, 0.595], ["N", 0.6652, 0.6661, 0.5933], ["N", 0.8335, 0.0022, 0.5931], ["N", 0.666, 0.1676, 0.5944], ["N", 0.8292, 0.4989, 0.594], ["N", 0.0003, 0.8376, 0.5943], ["N", 0.996, 0.3338, 0.5941], ["Ga", 0.1671, 0.6674, 0.5522], ["Ga", 0.3334, 0.0006, 0.552], ["Ga", 0.1673, 0.1677, 0.5519], ["Ga", 0.334, 0.5012, 0.5525], ["Ga", 0.4993, 0.8327, 0.5515], ["Ga", 0.4996, 0.334, 0.5524], ["Ga", 0.6659, 0.666, 0.5515], ["Ga", 0.8336, 0.0006, 0.5514], ["Ga", 0.6668, 0.1669, 0.552], ["Ga", 0.8326, 0.4994, 0.5517], ["Ga", 0.0005, 0.8342, 0.5518], ["Ga", 0.9992, 0.3331, 0.5519], ["N", 0.0, 0.5, 0.538], ["N", 0.1667, 0.8333, 0.538], ["N", 0.0, 0.0, 0.538], ["N", 0.1667, 0.3333, 0.538], ["N", 0.3333, 0.6667, 0.538], ["N", 0.3333, 0.1667, 0.538], ["N", 0.5, 0.5, 0.538], ["N", 0.6667, 0.8333, 0.538], ["N", 0.5, 0.0, 0.538], ["N", 0.6667, 0.3333, 0.538], ["N", 0.8333, 0.6667, 0.538], ["N", 0.8333, 0.1667, 0.538], ["Ga", 0.0, 0.5, 0.4955], ["Ga", 0.1667, 0.8333, 0.4955], ["Ga", 0.0, 0.0, 0.4955], ["Ga", 0.1667, 0.3333, 0.4955], ["Ga", 0.3333, 0.6667, 0.4955], ["Ga", 0.3333, 0.1667, 0.4955], ["Ga", 0.5, 0.5, 0.4955], ["Ga", 0.6667, 0.8333, 0.4955], ["Ga", 0.5, 0.0, 0.4955], ["Ga", 0.6667, 0.3333, 0.4955], ["Ga", 0.8333, 0.6667, 0.4955], ["Ga", 0.8333, 0.1667, 0.4955], ["N", 0.1667, 0.6667, 0.4817], ["N", 0.3333, 1.0, 0.4817], ["N", 0.1667, 0.1667, 0.4817], ["N", 0.3333, 0.5, 0.4817], ["N", 0.5, 0.8333, 0.4817], ["N", 0.5, 0.3333, 0.4817], ["N", 0.6667, 0.6667, 0.4817], ["N", 0.8333, 1.0, 0.4817], ["N", 0.6667, 0.1667, 0.4817], ["N", 0.8333, 0.5, 0.4817], ["N", 0.0, 0.8333, 0.4817], ["N", 1.0, 0.3333, 0.4817], ["Ga", 0.1667, 0.6667, 0.4392], ["Ga", 0.3333, 1.0, 0.4392], ["Ga", 0.1667, 0.1667, 0.4392], ["Ga", 0.3333, 0.5, 0.4392], ["Ga", 0.5, 0.8333, 0.4392], ["Ga", 0.5, 0.3333, 0.4392], ["Ga", 0.6667, 0.6667, 0.4392], ["Ga", 0.8333, 1.0, 0.4392], ["Ga", 0.6667, 0.1667, 0.4392], ["Ga", 0.8333, 0.5, 0.4392], ["Ga", 0.0, 0.8333, 0.4392], ["Ga", 1.0, 0.3333, 0.4392], ["N", 0.0, 0.5, 0.4254], ["N", 0.1667, 0.8333, 0.4254], ["N", 0.0, 0.0, 0.4254], ["N", 0.1667, 0.3333, 0.4254], ["N", 0.3333, 0.6667, 0.4254], ["N", 0.3333, 0.1667, 0.4254], ["N", 0.5, 0.5, 0.4254], ["N", 0.6667, 0.8333, 0.4254], ["N", 0.5, 0.0, 0.4254], ["N", 0.6667, 0.3333, 0.4254], ["N", 0.8333, 0.6667, 0.4254], ["N", 0.8333, 0.1667, 0.4254], ["Ga", 0.0, 0.5, 0.383], ["Ga", 0.1667, 0.8333, 0.383], ["Ga", 0.0, 0.0, 0.383], ["Ga", 0.1667, 0.3333, 0.383], ["Ga", 0.3333, 0.6667, 0.383], ["Ga", 0.3333, 0.1667, 0.383], ["Ga", 0.5, 0.5, 0.383], ["Ga", 0.6667, 0.8333, 0.383], ["Ga", 0.5, 0.0, 0.383], ["Ga", 0.6667, 0.3333, 0.383], ["Ga", 0.8333, 0.6667, 0.383], ["Ga", 0.8333, 0.1667, 0.383], ["N", 0.1667, 0.6667, 0.3691], ["N", 0.3333, 1.0, 0.3691], ["N", 0.1667, 0.1667, 0.3691], ["N", 0.3333, 0.5, 0.3691], ["N", 0.5, 0.8333, 0.3691], ["N", 0.5, 0.3333, 0.3691], ["N", 0.6667, 0.6667, 0.3691], ["N", 0.8333, 1.0, 0.3691], ["N", 0.6667, 0.1667, 0.3691], ["N", 0.8333, 0.5, 0.3691], ["N", 0.0, 0.8333, 0.3691], ["N", 1.0, 0.3333, 0.3691], ["H", 0.3333, 1.0, 0.347], ["H", 0.1667, 0.1667, 0.347], ["H", 0.3333, 0.5, 0.347], ["H", 0.5, 0.8333, 0.347], ["H", 0.6667, 0.6667, 0.347], ["H", 0.6667, 0.1667, 0.347], ["H", 0.8333, 0.5, 0.347], ["H", 0.0, 0.8333, 0.347], ["H", 1.0, 0.3333, 0.347], ["Ga", 0.9968, 0.495, 0.0029], ["Ga", 0.1654, 0.8264, 0.9965], ["Ga", 0.0064, 0.0014, 0.9994], ["Ga", 0.1708, 0.3332, 0.9978], ["Ga", 0.3358, 0.6625, 0.0023], ["Ga", 0.3359, 0.1707, 0.9962], ["Ga", 0.5039, 0.4979, 0.0046], ["Ga", 0.6668, 0.8324, 0.0018], ["Ga", 0.4967, 0.997, 0.9968], ["Ga", 0.6686, 0.3312, 0.0012], ["Ga", 0.8337, 0.6669, 0.002], ["Ga", 0.8335, 0.1656, 0.001], ["N", 0.1664, 0.6638, 0.0136], ["N", 0.3295, 0.9985, 0.0114], ["N", 0.1715, 0.1693, 0.0127], ["N", 0.3327, 0.4942, 0.015], ["N", 0.4999, 0.8348, 0.0142], ["N", 0.5003, 0.3265, 0.0147], ["N", 0.67, 0.6688, 0.0159], ["N", 0.8376, 0.0007, 0.0137], ["N", 0.6655, 0.1619, 0.0137], ["N", 0.8322, 0.4977, 0.0153], ["N", 0.0055, 0.8349, 0.0134], ["N", 0.0031, 0.3303, 0.0137], ["Ga", 0.1668, 0.6677, 0.0561], ["Ga", 0.3325, 0.0001, 0.0545], ["Ga", 0.1683, 0.1676, 0.0553], ["Ga", 0.332, 0.4984, 0.0568], ["Ga", 0.5003, 0.8348, 0.0562], ["Ga", 0.4992, 0.3306, 0.0565], ["Ga", 0.6677, 0.6676, 0.0574], ["Ga", 0.8345, 0.0003, 0.0561], ["Ga", 0.6657, 0.1652, 0.0559], ["Ga", 0.8325, 0.4995, 0.057], ["Ga", 0.002, 0.8344, 0.0557], ["Ga", 0.0011, 0.3324, 0.0562], ["N", 0.0, 0.5, 0.0702], ["N", 0.1667, 0.8333, 0.0702], ["N", 0.0, 0.0, 0.0702], ["N", 0.1667, 0.3333, 0.0702], ["N", 0.3333, 0.6667, 0.0702], ["N", 0.3333, 0.1667, 0.0702], ["N", 0.5, 0.5, 0.0702], ["N", 0.6667, 0.8333, 0.0702], ["N", 0.5, 0.0, 0.0702], ["N", 0.6667, 0.3333, 0.0702], ["N", 0.8333, 0.6667, 0.0702], ["N", 0.8333, 0.1667, 0.0702], ["Ga", 0.0, 0.5, 0.1126], ["Ga", 0.1667, 0.8333, 0.1126], ["Ga", 0.0, 0.0, 0.1126], ["Ga", 0.1667, 0.3333, 0.1126], ["Ga", 0.3333, 0.6667, 0.1126], ["Ga", 0.3333, 0.1667, 0.1126], ["Ga", 0.5, 0.5, 0.1126], ["Ga", 0.6667, 0.8333, 0.1126], ["Ga", 0.5, 0.0, 0.1126], ["Ga", 0.6667, 0.3333, 0.1126], ["Ga", 0.8333, 0.6667, 0.1126], ["Ga", 0.8333, 0.1667, 0.1126], ["N", 0.1667, 0.6667, 0.1265], ["N", 0.3333, 1.0, 0.1265], ["N", 0.1667, 0.1667, 0.1265], ["N", 0.3333, 0.5, 0.1265], ["N", 0.5, 0.8333, 0.1265], ["N", 0.5, 0.3333, 0.1265], ["N", 0.6667, 0.6667, 0.1265], ["N", 0.8333, 1.0, 0.1265], ["N", 0.6667, 0.1667, 0.1265], ["N", 0.8333, 0.5, 0.1265], ["N", 0.0, 0.8333, 0.1265], ["N", 1.0, 0.3333, 0.1265], ["Ga", 0.1667, 0.6667, 0.1689], ["Ga", 0.3333, 1.0, 0.1689], ["Ga", 0.1667, 0.1667, 0.1689], ["Ga", 0.3333, 0.5, 0.1689], ["Ga", 0.5, 0.8333, 0.1689], ["Ga", 0.5, 0.3333, 0.1689], ["Ga", 0.6667, 0.6667, 0.1689], ["Ga", 0.8333, 1.0, 0.1689], ["Ga", 0.6667, 0.1667, 0.1689], ["Ga", 0.8333, 0.5, 0.1689], ["Ga", 0.0, 0.8333, 0.1689], ["Ga", 1.0, 0.3333, 0.1689], ["N", 0.0, 0.5, 0.1827], ["N", 0.1667, 0.8333, 0.1827], ["N", 0.0, 0.0, 0.1827], ["N", 0.1667, 0.3333, 0.1827], ["N", 0.3333, 0.6667, 0.1827], ["N", 0.3333, 0.1667, 0.1827], ["N", 0.5, 0.5, 0.1827], ["N", 0.6667, 0.8333, 0.1827], ["N", 0.5, 0.0, 0.1827], ["N", 0.6667, 0.3333, 0.1827], ["N", 0.8333, 0.6667, 0.1827], ["N", 0.8333, 0.1667, 0.1827], ["Ga", 0.0, 0.5, 0.2252], ["Ga", 0.1667, 0.8333, 0.2252], ["Ga", 0.0, 0.0, 0.2252], ["Ga", 0.1667, 0.3333, 0.2252], ["Ga", 0.3333, 0.6667, 0.2252], ["Ga", 0.3333, 0.1667, 0.2252], ["Ga", 0.5, 0.5, 0.2252], ["Ga", 0.6667, 0.8333, 0.2252], ["Ga", 0.5, 0.0, 0.2252], ["Ga", 0.6667, 0.3333, 0.2252], ["Ga", 0.8333, 0.6667, 0.2252], ["Ga", 0.8333, 0.1667, 0.2252], ["N", 0.1667, 0.6667, 0.239], ["N", 0.3333, 1.0, 0.239], ["N", 0.1667, 0.1667, 0.239], ["N", 0.3333, 0.5, 0.239], ["N", 0.5, 0.8333, 0.239], ["N", 0.5, 0.3333, 0.239], ["N", 0.6667, 0.6667, 0.239], ["N", 0.8333, 1.0, 0.239], ["N", 0.6667, 0.1667, 0.239], ["N", 0.8333, 0.5, 0.239], ["N", 0.0, 0.8333, 0.239], ["N", 1.0, 0.3333, 0.239], ["H", 0.3333, 1.0, 0.2611], ["H", 0.1667, 0.1667, 0.2611], ["H", 0.3333, 0.5, 0.2611], ["H", 0.5, 0.8333, 0.2611], ["H", 0.6667, 0.6667, 0.2611], ["H", 0.6667, 0.1667, 0.2611], ["H", 0.8333, 0.5, 0.2611], ["H", 0.0, 0.8333, 0.2611], ["H", 1.0, 0.3333, 0.2611], ["Hf", 0.4358, 0.5034, 0.8704], ["O", 0.9007, 0.834, 0.6923], ["O", 0.6671, 0.3197, 0.9609], ["O", 0.398, 0.4082, 0.8301], ["O", 0.6543, 0.332, 0.6489], ["Hf", 0.1214, 0.5411, 0.864], ["O", 0.5695, 0.2368, 0.908], ["Hf", 0.522, 0.8461, 0.8774], ["O", 0.6932, 0.9576, 0.7505], ["N", 0.4852, 0.0024, 0.9557], ["Hf", 0.6064, 0.7841, 0.779], ["Hf", 0.8043, 0.8562, 0.8374], ["O", 0.1864, 0.6753, 0.6992], ["O", 0.6108, 0.7082, 0.8652], ["Mg", 0.6173, 0.4866, 0.8175], ["O", 0.9834, 0.5049, 0.6479], ["Hf", 0.2715, 0.6925, 0.7931], ["N", 0.3201, 0.6833, 0.6503], ["O", 0.8347, 0.5408, 0.8072], ["O", 0.8244, 0.5012, 0.7539], ["N", 0.7144, 0.7237, 0.7501], ["O", 0.3512, 0.6424, 0.9636], ["O", 0.8284, 0.6636, 0.6461], ["O", 0.6782, 0.8292, 0.6451], ["N", 0.2577, 0.8674, 0.7754], ["O", 0.726, 0.2113, 0.8547], ["O", 0.6861, 0.5096, 0.6952], ["Hf", 0.8238, 0.905, 0.7285], ["Hf", 0.1841, 0.1918, 0.9235], ["Hf", 0.9703, 0.6203, 0.9387], ["Mg", 0.2479, 0.2101, 0.7295], ["O", 0.9265, 0.5062, 0.8623], ["N", 0.5331, 0.5124, 0.9097], ["Hf", 0.7363, 0.6545, 0.8915], ["O", 0.5047, 0.9777, 0.6463], ["O", 0.3327, 0.1769, 0.6488], ["Hf", 0.6436, 0.0472, 0.8223], ["O", 0.0122, 0.0218, 0.9593], ["O", 0.1769, 0.8661, 0.6486], ["Hf", 0.8593, 0.1452, 0.8758], ["O", 0.0535, 0.3329, 0.8604], ["Hf", 0.6565, 0.9664, 0.673], ["N", 0.4409, 0.2681, 0.7105], ["Hf", 0.013, 0.3494, 0.9329], ["O", 0.2817, 0.1651, 0.7697], ["Hf", 0.7391, 0.3698, 0.8775], ["O", 0.6873, 0.6918, 0.8071], ["O", 0.4712, 0.734, 0.9137], ["Mg", 0.5265, 0.6484, 0.9439], ["Hf", 0.9406, 0.1481, 0.7842], ["O", 0.6901, 0.0144, 0.9087], ["Hf", 0.3316, 0.376, 0.7839], ["O", 0.5201, 0.5162, 0.6508], ["Hf", 0.8415, 0.6851, 0.7751], ["Mg", 0.4457, 0.0852, 0.7205], ["O", 0.3411, 0.6274, 0.8627], ["Hf", 0.1743, 0.9854, 0.7908], ["O", 0.2387, 0.0546, 0.832], ["O", 0.829, 0.1664, 0.9596], ["O", 0.8608, 0.6629, 0.9635], ["O", 0.8315, 0.838, 0.9133], ["Hf", 0.6183, 0.3938, 0.737], ["O", 0.2685, 0.3159, 0.8864], ["N", 0.1212, 0.5509, 0.912], ["O", 0.9391, 0.2911, 0.7553], ["Hf", 0.3089, 0.9946, 0.9354], ["Hf", 0.1474, 0.524, 0.6689], ["O", 0.9735, 0.8425, 0.804], ["Hf", 0.9288, 0.4434, 0.7848], ["O", 0.1413, 0.3499, 0.647], ["O", 0.8413, 0.2963, 0.9072], ["O", 0.9747, 0.4714, 0.9625], ["O", 0.1131, 0.1234, 0.6978], ["O", 0.0165, 0.0343, 0.6469], ["Hf", 0.152, 0.7641, 0.7387], ["N", 0.888, 0.7645, 0.8622], ["O", 0.6755, 0.8311, 0.9623], ["Hf", 0.2821, 0.9531, 0.8646], ["O", 0.9819, 0.0435, 0.7547], ["Hf", 0.2965, 0.7152, 0.9307], ["O", 0.3967, 0.6079, 0.7829], ["O", 0.0012, 0.7985, 0.7471], ["N", 0.9721, 0.056, 0.8538], ["O", 0.8225, 0.1364, 0.6483], ["Mg", 0.8173, 0.4983, 0.6647], ["Hf", 0.6568, 0.1527, 0.9352], ["Mg", 0.7553, 0.1487, 0.736], ["O", 0.1639, 0.7596, 0.8538], ["O", 0.0622, 0.3651, 0.698], ["N", 0.9874, 0.1578, 0.9126], ["O", 0.2398, 0.938, 0.7052], ["Hf", 0.1539, 0.2251, 0.8457], ["O", 0.5314, 0.5009, 0.9662], ["Hf", 0.8347, 0.9819, 0.939], ["O", 0.1601, 0.3288, 0.9564], ["Mg", 0.9657, 0.6728, 0.8378], ["O", 0.806, 0.2267, 0.8008], ["N", 0.1301, 0.2588, 0.8033], ["Mg", 0.9977, 0.9388, 0.8862], ["Hf", 0.3283, 0.8493, 0.6728], ["O", 0.4949, 0.8669, 0.8004], ["O", 0.825, 0.0823, 0.7012], ["O", 0.649, 0.8079, 0.6978], ["Hf", 0.0938, 0.9559, 0.677], ["O", 0.5405, 0.4177, 0.7755], ["N", 0.2002, 0.0278, 0.9006], ["Hf", 0.5354, 0.3687, 0.9376], ["O", 0.4998, 0.9589, 0.6997], ["O", 0.2618, 0.3803, 0.7451], ["Hf", 0.491, 0.332, 0.6695], ["O", 0.775, 0.9659, 0.8018], ["Mg", 0.1196, 0.426, 0.7375], ["Hf", 0.0013, 0.1895, 0.6741], ["O", 0.1012, 0.553, 0.8166], ["N", 0.7025, 0.9634, 0.8539], ["O", 0.3554, 0.8895, 0.9021], ["N", 0.3407, 0.1905, 0.953], ["N", 0.1213, 0.5864, 0.7606], ["O", 0.6388, 0.4657, 0.8599], ["N", 0.1694, 0.7993, 0.9532], ["Hf", 0.6973, 0.6874, 0.6734], ["O", 0.8045, 0.5313, 0.911], ["O", 0.4656, 0.9725, 0.851], ["O", 0.6302, 0.2213, 0.7379]]}, "definitions": "The barrier for holes is the channel's valence edge less the insulator's, and that for electrons is the insulator's conduction edge less the channel's. By our own rule, the glass's valence edge passes over one filled level for every 20 anions, which in oxides usually puts it 0.2 to 0.7 eV under the highest, and with nitrogen can put it further. Its conduction edge passes over up to as many empty levels that are spread over fewer than ten atoms.", "run_times": ["r²SCAN and HSE06 on the channel's crystal (4 atoms): 11 s on 16 vCPUs (Intel Xeon).", "melt, quench and vibrations of the glass with PET-MAD, 6 runs (105 atoms): 2,338 to 2,415 s each on 4 vCPUs (AMD EPYC).", "r²SCAN relaxation of the glass in the DFT code, 6 runs (105 atoms): 287 to 803 s each on 16 vCPUs (Intel Xeon).", "levels of the glass in the DFT code, once with HSE06 and twice with dielectric-dependent PBE0, 6 runs (105 atoms): 894 to 1,557 s each on 16 vCPUs (Intel Xeon).", "melt and quench of the insulator on the channel with PET-MAD, 10 runs (292 atoms): 609 to 1,694 s each on 16 vCPUs (AMD EPYC, Intel Xeon).", "r²SCAN relaxation of the stack in the DFT code, 10 runs (382 atoms): 491 to 1,454 s each on 16 vCPUs (Intel Xeon)."]}